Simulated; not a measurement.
{"formula": "K2Co2(SO4)3", "space_group": "P2_12_12_1", "property": "orbital make-up of the electronic states", "method": {"name": "r²SCAN+U (U = 2.3 eV on Co), with Löwdin's projections of the states", "program": "our DFT code", "known_error": "In our tests on eleven compounds of Cr to Ni, VASP's U, which acts on other orbitals than our DFT code's, gave the d states 1 to 9 points more of the valence edge, in one made the lowest empty state another band's, and moved the d states' centre up by up to 0.4 eV and the anion's p down by up to 0.6 in the five where those were compared, while another choice of orbitals often changes a share by 10 to 60% of itself."}, "notes": ["Our DFT code projects the states on free atoms' orbitals, made orthogonal by Löwdin's method, and our own script averages over energy, so counts and shares are approximate.", "A shell's centre is the mean energy of the middle 80% of its filled states, over all its element's atoms, and its marks are the means around their 10% and 90% points. Its count includes its share of the bonds, so a formally empty shell has one too.", "What a shell has below the lowest energy that is counted, as in the 2s bands of N, O and F, is left out, so its count can be short.", "Energies are from the valence-band top, and states are counted down to −12 eV, or −17 for K 3p. A shell may have gaps between its marks, so its centre is a mean and needn't be a level. Weight in a distant band can pull a mark far out, and the centre too.", "The U lowers the filled states of the shell that it acts on and raises the empty ones, so these figures depend on its size.", "The shares of the highest filled and the lowest empty state are means over any states that are degenerate with them. Those within 0.3 eV can differ, since a flatter band nearby can outweigh that state.", "The rest of the states lies in shells that aren't named, such as most elements' outer s, or in no orbital, as between the atoms. Most metals' empty p shells aren't projected on, so their neighbours' counts and shares take in part of that weight.", "The remaining notes are on the crystal's structure and ground state.", "In our tests on oxides, the gap in r²SCAN with a U missed measured ones by 0.5 eV on average, and was about as often too wide as too narrow.", "r²SCAN+U can choose the wrong magnetic order, or give one to a crystal that really has none.", "With a U, an order of the d orbitals can distort a crystal far more than it really does."], "caution": "The crystal's structure or ground state is in some doubt; see the notes after the results.", "structure": {"cell": {"a": 9.935, "b": 9.946, "c": 9.95}, "sites": [["K", "4a", 0.0503, 0.0513, 0.0496], ["K", "4a", 0.185, 0.3164, 0.6843], ["Co", "4a", 0.0931, 0.9092, 0.4066], ["Co", "4a", 0.1641, 0.6635, 0.8348], ["S", "4a", 0.0187, 0.221, 0.3777], ["S", "4a", 0.1232, 0.9785, 0.7185], ["S", "4a", 0.2181, 0.3752, 0.0187], ["O", "4a", 0.0011, 0.5809, 0.1703], ["O", "4a", 0.0036, 0.5523, 0.7546], ["O", "4a", 0.0369, 0.8144, 0.2232], ["O", "4a", 0.0573, 0.7445, 0.996], ["O", "4a", 0.0772, 0.3279, 0.0023], ["O", "4a", 0.0979, 0.8345, 0.7392], ["O", "4a", 0.1615, 0.2471, 0.4051], ["O", "4a", 0.1695, 0.0028, 0.5785], ["O", "4a", 0.1903, 0.7275, 0.4633], ["O", "4a", 0.225, 0.0318, 0.8122], ["O", "4a", 0.2407, 0.4999, 0.9407], ["O", "4a", 0.2464, 0.4047, 0.1604]], "relaxed_in": "r²SCAN+U (U = 2.3 eV on Co)", "starting_structure": "a calculated one from the Materials Project"}, "values": {"filled_shells": {"K 3p": {"electrons_per_atom": 6.0, "centre_eV": -11.9, "lower_mark_eV": -12.0, "upper_mark_eV": -11.8}, "Co 3d": {"electrons_per_atom": 7.2, "centre_eV": -2.37, "lower_mark_eV": -5.3, "upper_mark_eV": -0.2}, "S 3p": {"electrons_per_atom": 1.2, "centre_eV": -6.79, "lower_mark_eV": -7.7, "upper_mark_eV": -3.6}, "O 2p": {"electrons_per_atom": 5.0, "centre_eV": -3.54, "lower_mark_eV": -7.7, "upper_mark_eV": -0.9}}, "shares_within_0.3_eV_of_the_valence_band_top_percent": {"Co 3d": 65, "O 2p": 33, "the rest": 1}, "shares_within_0.3_eV_of_the_conduction_band_bottom_percent": {"Co 3d": 95, "O 2p": 3, "S 3p": 1, "the rest": 1}, "shares_of_the_highest_filled_state_percent": {"Co 3d": 66, "O 2p": 33, "the rest": 1}, "shares_of_the_lowest_empty_state_percent": {"Co 3d": 95, "O 2p": 3, "S 3p": 1, "the rest": 2}}, "ground_state": {"method": "r²SCAN+U", "program": "our DFT code", "energy_above_hull_meV_per_atom": 0, "magnetic_order": "antiferromagnetic", "kind_of_order_is_decided_in_this_method": false}, "notes_on_the_results": {"notes": ["The highest energy at which K 3p holds most of the states is −11.80 eV, and the next band begins 1.15 eV above that.", "The remaining notes are on the crystal's structure and ground state.", "The crystal's relaxation began in space group P2_13 with 76 atoms in the primitive cell, and didn't keep that symmetry.", "The magnetic order is undecided, since the lowest states are too close to rank with confidence.", "The electrons with a U may settle in several states, and this is the lowest that a search found in this cell."]}, "run_times": {"this_property": ["Our DFT code, r²SCAN+U single point with density of states (76 atoms, 3×3×3 k-mesh, 6×6×6 k-mesh for the density of states, spin-polarised): 27 min on 16 vCPUs (AMD EPYC)."]}}